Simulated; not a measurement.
{"material": "amorphous Si₀.₆Hf₀.₄O₁.₂₂N₀.₅₂ on 4H-SiC", "family": "amorphous insulators on GaN and silicon carbide", "design": {"channel": "4H-SiC", "host": "Si", "guest": "Hf", "share": 0.4, "nitrogen": 0.3}, "what": "one periodic stack of amorphous Si₀.₆Hf₀.₄O₁.₂₂N₀.₅₂ and 4H-SiC(0001), with two interfaces", "formula": "Hf16C120H24N24O56Si144", "method": "Quenched from the melt with the learned potential PET-MAD, and partly relaxed in r²SCAN with the channel's inner planes held. The barriers use this stack's line-up, HSE06 edges for the channel, and dielectric-dependent PBE0 edges for the vibrating glass. The channel is two mirrored halves, whose backs are capped with hydrogen and face each other across a gap.", "check_against_measurements": {"summary": "Barriers for holes were compared with 18 photoemission values from three groups, mostly of simple oxides on GaN. A change of insulator within one group's values was 0.63 eV off, against 1.03 eV for predicting no change, but among the metal oxides alone it was hardly better than predicting no change. Barriers for electrons failed the same check (1.6 eV off, no better than no change), and oxynitrides, the interface's own dipole and the other properties are unchecked.", "properties": {"barrier for holes": {"bar": "missed, with an error in a change of 0.63 eV, where 0.5 was allowed and predicting no change gives 1.03", "least_change_taken_as_resolved": "0.65 eV"}}, "failed": {"barrier for electrons": "an error in a change of 1.63 eV, against a bar of 0.50 and 1.60 for predicting no change"}}, "known_limit": "Against 12 measured cases on GaN and SiC, ten of this method's conduction edges were within about 0.8 eV, as often high as low. MgO's was about 3 eV too low, and that of an oxide of Al and Ti 1.5 eV too high. So a change in the barrier for electrons between insulators was no better than predicting none.", "caveats": ["By our own rule, a cell is partly crystallised if its cations' strongest Bragg peak is over half a perfect crystal's. Glassy ones have 0.15 to 0.4 of it, and some lie between.", "The hybrid's gaps of these glasses can miss those of real films by about 2 eV either way. Silica's is 9.9 eV against a measured 8.9 (Afanas'ev and Stesmans, 2000), and MgO's barriers on GaN are 2.3 eV for holes and 0.1 for electrons, against a measured 1.2 and 2.8 (Supardan and colleagues, 2019)."], "against_photoemission": "This very pair wasn't compared. In the check's SiO₂ on 4H-SiC, the insulator's conduction edge over the channel's valence edge is 0.13 eV above one group's measured value, and the barrier for holes is 0.88 eV above one group's measured value. Nitrogen moves the valence edge, and this design may miss by another amount.", "quench_ps": 13.8, "partly_crystallised": false, "strongest_bragg_peak_of_the_cations": 0.261, "barriers_ev": {"electrons": 1.7, "holes": 1.01}, "r2scan_gap_at_one_k_point_ev": 1.876, "largest_force_left_ev_angstrom": 0.039, "structure_from_learned_potential": {"lattice_angstrom": [[9.228, 5.328, 0.0], [-9.228, 5.328, 0.0], [0.0, 0.0, 46.011]], "sites_fractional": [["Si", 0.9971, 0.4947, 0.5968], ["Si", 0.1733, 0.8337, 0.594], ["Si", 0.0044, 0.9986, 0.5938], ["Si", 0.1657, 0.3292, 0.5956], ["Si", 0.3417, 0.6675, 0.5932], ["Si", 0.3408, 0.1676, 0.5944], ["Si", 0.503, 0.4966, 0.5954], ["Si", 0.6716, 0.8313, 0.5957], ["Si", 0.5019, 0.0012, 0.5954], ["Si", 0.6686, 0.3337, 0.5961], ["Si", 0.8428, 0.6701, 0.5977], ["Si", 0.838, 0.1669, 0.5967], ["C", 0.1691, 0.6624, 0.5824], ["C", 0.3381, 0.0007, 0.5809], ["C", 0.1718, 0.1663, 0.5817], ["C", 0.3367, 0.4973, 0.5823], ["C", 0.5071, 0.8365, 0.5817], ["C", 0.5047, 0.334, 0.5811], ["C", 0.6715, 0.665, 0.5832], ["C", 0.8357, 0.9991, 0.5823], ["C", 0.6698, 0.1676, 0.5832], ["C", 0.8347, 0.5005, 0.5832], ["C", 0.0037, 0.831, 0.5809], ["C", 0.0011, 0.3328, 0.5817], ["Si", 0.1663, 0.6652, 0.541], ["Si", 0.334, 0.0003, 0.5403], ["Si", 0.1675, 0.1666, 0.5407], ["Si", 0.3337, 0.4991, 0.5408], ["Si", 0.5016, 0.8345, 0.5406], ["Si", 0.501, 0.3336, 0.5404], ["Si", 0.668, 0.6664, 0.5413], ["Si", 0.8334, 0.9999, 0.541], ["Si", 0.6673, 0.1672, 0.5413], ["Si", 0.8335, 0.5003, 0.5414], ["Si", 1.0, 0.8323, 0.5405], ["Si", 0.9999, 0.3334, 0.541], ["C", 0.1667, 0.5, 0.5273], ["C", 0.3333, 0.8333, 0.5273], ["C", 0.1667, 1.0, 0.5273], ["C", 0.3333, 0.3333, 0.5273], ["C", 0.5, 0.6667, 0.5273], ["C", 0.5, 0.1667, 0.5273], ["C", 0.6667, 0.5, 0.5273], ["C", 0.8333, 0.8333, 0.5273], ["C", 0.6667, 1.0, 0.5273], ["C", 0.8333, 0.3333, 0.5273], ["C", 0.0, 0.6667, 0.5273], ["C", 0.0, 0.1667, 0.5273], ["Si", 0.1667, 0.5, 0.4862], ["Si", 0.3333, 0.8333, 0.4862], ["Si", 0.1667, 1.0, 0.4862], ["Si", 0.3333, 0.3333, 0.4862], ["Si", 0.5, 0.6667, 0.4862], ["Si", 0.5, 0.1667, 0.4862], ["Si", 0.6667, 0.5, 0.4862], ["Si", 0.8333, 0.8333, 0.4862], ["Si", 0.6667, 1.0, 0.4862], ["Si", 0.8333, 0.3333, 0.4862], ["Si", 0.0, 0.6667, 0.4862], ["Si", 0.0, 0.1667, 0.4862], ["C", 0.1667, 0.6667, 0.4725], ["C", 0.3333, 0.0, 0.4725], ["C", 0.1667, 0.1667, 0.4725], ["C", 0.3333, 0.5, 0.4725], ["C", 0.5, 0.8333, 0.4725], ["C", 0.5, 0.3333, 0.4725], ["C", 0.6667, 0.6667, 0.4725], ["C", 0.8333, 0.0, 0.4725], ["C", 0.6667, 0.1667, 0.4725], ["C", 0.8333, 0.5, 0.4725], ["C", 0.0, 0.8333, 0.4725], ["C", 0.0, 0.3333, 0.4725], ["Si", 0.1667, 0.6667, 0.4314], ["Si", 0.3333, 0.0, 0.4314], ["Si", 0.1667, 0.1667, 0.4314], ["Si", 0.3333, 0.5, 0.4314], ["Si", 0.5, 0.8333, 0.4314], ["Si", 0.5, 0.3333, 0.4314], ["Si", 0.6667, 0.6667, 0.4314], ["Si", 0.8333, 0.0, 0.4314], ["Si", 0.6667, 0.1667, 0.4314], ["Si", 0.8333, 0.5, 0.4314], ["Si", 0.0, 0.8333, 0.4314], ["Si", 0.0, 0.3333, 0.4314], ["C", 1.0, 0.5, 0.4179], ["C", 0.1667, 0.8333, 0.4179], ["C", 0.0, 0.0, 0.4179], ["C", 0.1667, 0.3333, 0.4179], ["C", 0.3333, 0.6667, 0.4179], ["C", 0.3333, 0.1667, 0.4179], ["C", 0.5, 0.5, 0.4179], ["C", 0.6667, 0.8333, 0.4179], ["C", 0.5, 1.0, 0.4179], ["C", 0.6667, 0.3333, 0.4179], ["C", 0.8333, 0.6667, 0.4179], ["C", 0.8333, 0.1667, 0.4179], ["Si", 1.0, 0.5, 0.3767], ["Si", 0.1667, 0.8333, 0.3767], ["Si", 0.0, 0.0, 0.3767], ["Si", 0.1667, 0.3333, 0.3767], ["Si", 0.3333, 0.6667, 0.3767], ["Si", 0.3333, 0.1667, 0.3767], ["Si", 0.5, 0.5, 0.3767], ["Si", 0.6667, 0.8333, 0.3767], ["Si", 0.5, 1.0, 0.3767], ["Si", 0.6667, 0.3333, 0.3767], ["Si", 0.8333, 0.6667, 0.3767], ["Si", 0.8333, 0.1667, 0.3767], ["C", 0.1667, 0.6667, 0.363], ["C", 0.3333, 0.0, 0.363], ["C", 0.1667, 0.1667, 0.363], ["C", 0.3333, 0.5, 0.363], ["C", 0.5, 0.8333, 0.363], ["C", 0.5, 0.3333, 0.363], ["C", 0.6667, 0.6667, 0.363], ["C", 0.8333, 0.0, 0.363], ["C", 0.6667, 0.1667, 0.363], ["C", 0.8333, 0.5, 0.363], ["C", 0.0, 0.8333, 0.363], ["C", 0.0, 0.3333, 0.363], ["H", 0.1667, 0.6667, 0.3398], ["H", 0.3333, 0.0, 0.3398], ["H", 0.1667, 0.1667, 0.3398], ["H", 0.3333, 0.5, 0.3398], ["H", 0.5, 0.8333, 0.3398], ["H", 0.5, 0.3333, 0.3398], ["H", 0.6667, 0.6667, 0.3398], ["H", 0.8333, 0.0, 0.3398], ["H", 0.6667, 0.1667, 0.3398], ["H", 0.8333, 0.5, 0.3398], ["H", 0.0, 0.8333, 0.3398], ["H", 0.0, 0.3333, 0.3398], ["Si", 0.9932, 0.5083, 0.9987], ["Si", 0.1619, 0.8455, 0.9979], ["Si", 0.0021, 0.0116, 0.0005], ["Si", 0.1665, 0.3423, 0.0014], ["Si", 0.3294, 0.6709, 0.9984], ["Si", 0.3294, 0.1754, 0.0003], ["Si", 0.5025, 0.5038, 0.9988], ["Si", 0.6602, 0.836, 0.0001], ["Si", 0.4969, 0.0017, 0.9999], ["Si", 0.6522, 0.33, 0.9999], ["Si", 0.8307, 0.6727, 0.0023], ["Si", 0.8303, 0.177, 0.0007], ["C", 0.1623, 0.674, 0.0115], ["C", 0.3313, 0.0068, 0.0122], ["C", 0.1654, 0.1744, 0.0151], ["C", 0.3354, 0.5071, 0.0127], ["C", 0.4948, 0.8353, 0.0143], ["C", 0.4945, 0.3375, 0.0146], ["C", 0.6634, 0.6712, 0.0137], ["C", 0.8305, 0.0057, 0.0129], ["C", 0.6613, 0.1695, 0.0137], ["C", 0.825, 0.4995, 0.0133], ["C", 0.9982, 0.8414, 0.014], ["C", 0.999, 0.3434, 0.013], ["Si", 0.166, 0.6683, 0.0538], ["Si", 0.3328, 0.0009, 0.0542], ["Si", 0.1667, 0.1679, 0.0554], ["Si", 0.3344, 0.5016, 0.0543], ["Si", 0.4989, 0.8333, 0.0548], ["Si", 0.4989, 0.3341, 0.0551], ["Si", 0.6655, 0.6672, 0.0548], ["Si", 0.8328, 0.0007, 0.0545], ["Si", 0.6655, 0.1669, 0.0548], ["Si", 0.8318, 0.4992, 0.0546], ["Si", 0.0003, 0.835, 0.0549], ["Si", 0.9999, 0.3355, 0.0546], ["C", 0.1667, 0.5, 0.0683], ["C", 0.3333, 0.8333, 0.0683], ["C", 0.1667, 1.0, 0.0683], ["C", 0.3333, 0.3333, 0.0683], ["C", 0.5, 0.6667, 0.0683], ["C", 0.5, 0.1667, 0.0683], ["C", 0.6667, 0.5, 0.0683], ["C", 0.8333, 0.8333, 0.0683], ["C", 0.6667, 1.0, 0.0683], ["C", 0.8333, 0.3333, 0.0683], ["C", 0.0, 0.6667, 0.0683], ["C", 0.0, 0.1667, 0.0683], ["Si", 0.1667, 0.5, 0.1094], ["Si", 0.3333, 0.8333, 0.1094], ["Si", 0.1667, 1.0, 0.1094], ["Si", 0.3333, 0.3333, 0.1094], ["Si", 0.5, 0.6667, 0.1094], ["Si", 0.5, 0.1667, 0.1094], ["Si", 0.6667, 0.5, 0.1094], ["Si", 0.8333, 0.8333, 0.1094], ["Si", 0.6667, 1.0, 0.1094], ["Si", 0.8333, 0.3333, 0.1094], ["Si", 0.0, 0.6667, 0.1094], ["Si", 0.0, 0.1667, 0.1094], ["C", 0.1667, 0.6667, 0.1232], ["C", 0.3333, 0.0, 0.1232], ["C", 0.1667, 0.1667, 0.1232], ["C", 0.3333, 0.5, 0.1232], ["C", 0.5, 0.8333, 0.1232], ["C", 0.5, 0.3333, 0.1232], ["C", 0.6667, 0.6667, 0.1232], ["C", 0.8333, 0.0, 0.1232], ["C", 0.6667, 0.1667, 0.1232], ["C", 0.8333, 0.5, 0.1232], ["C", 0.0, 0.8333, 0.1232], ["C", 0.0, 0.3333, 0.1232], ["Si", 0.1667, 0.6667, 0.1642], ["Si", 0.3333, 0.0, 0.1642], ["Si", 0.1667, 0.1667, 0.1642], ["Si", 0.3333, 0.5, 0.1642], ["Si", 0.5, 0.8333, 0.1642], ["Si", 0.5, 0.3333, 0.1642], ["Si", 0.6667, 0.6667, 0.1642], ["Si", 0.8333, 0.0, 0.1642], ["Si", 0.6667, 0.1667, 0.1642], ["Si", 0.8333, 0.5, 0.1642], ["Si", 0.0, 0.8333, 0.1642], ["Si", 0.0, 0.3333, 0.1642], ["C", 1.0, 0.5, 0.1777], ["C", 0.1667, 0.8333, 0.1777], ["C", 0.0, 0.0, 0.1777], ["C", 0.1667, 0.3333, 0.1777], ["C", 0.3333, 0.6667, 0.1777], ["C", 0.3333, 0.1667, 0.1777], ["C", 0.5, 0.5, 0.1777], ["C", 0.6667, 0.8333, 0.1777], ["C", 0.5, 1.0, 0.1777], ["C", 0.6667, 0.3333, 0.1777], ["C", 0.8333, 0.6667, 0.1777], ["C", 0.8333, 0.1667, 0.1777], ["Si", 1.0, 0.5, 0.2189], ["Si", 0.1667, 0.8333, 0.2189], ["Si", 0.0, 0.0, 0.2189], ["Si", 0.1667, 0.3333, 0.2189], ["Si", 0.3333, 0.6667, 0.2189], ["Si", 0.3333, 0.1667, 0.2189], ["Si", 0.5, 0.5, 0.2189], ["Si", 0.6667, 0.8333, 0.2189], ["Si", 0.5, 1.0, 0.2189], ["Si", 0.6667, 0.3333, 0.2189], ["Si", 0.8333, 0.6667, 0.2189], ["Si", 0.8333, 0.1667, 0.2189], ["C", 0.1667, 0.6667, 0.2326], ["C", 0.3333, 0.0, 0.2326], ["C", 0.1667, 0.1667, 0.2326], ["C", 0.3333, 0.5, 0.2326], ["C", 0.5, 0.8333, 0.2326], ["C", 0.5, 0.3333, 0.2326], ["C", 0.6667, 0.6667, 0.2326], ["C", 0.8333, 0.0, 0.2326], ["C", 0.6667, 0.1667, 0.2326], ["C", 0.8333, 0.5, 0.2326], ["C", 0.0, 0.8333, 0.2326], ["C", 0.0, 0.3333, 0.2326], ["H", 0.1667, 0.6667, 0.2559], ["H", 0.3333, 0.0, 0.2559], ["H", 0.1667, 0.1667, 0.2559], ["H", 0.3333, 0.5, 0.2559], ["H", 0.5, 0.8333, 0.2559], ["H", 0.5, 0.3333, 0.2559], ["H", 0.6667, 0.6667, 0.2559], ["H", 0.8333, 0.0, 0.2559], ["H", 0.6667, 0.1667, 0.2559], ["H", 0.8333, 0.5, 0.2559], ["H", 0.0, 0.8333, 0.2559], ["H", 0.0, 0.3333, 0.2559], ["N", 0.8676, 0.6959, 0.6368], ["O", 0.416, 0.2514, 0.6779], ["O", 0.858, 0.9067, 0.7695], ["N", 0.7519, 0.1418, 0.7369], ["O", 0.8288, 0.1857, 0.9653], ["O", 0.8783, 0.4629, 0.7983], ["Hf", 0.6974, 0.9335, 0.7592], ["N", 0.8081, 0.1911, 0.8542], ["N", 0.9895, 0.0458, 0.8592], ["N", 0.0206, 0.0463, 0.9631], ["Hf", 0.9115, 0.8155, 0.8633], ["N", 0.3003, 0.7272, 0.8712], ["Si", 0.9249, 0.1426, 0.8379], ["O", 0.0069, 0.1227, 0.6867], ["N", 0.045, 0.277, 0.8167], ["Hf", 0.0335, 0.8907, 0.7659], ["Hf", 0.5241, 0.8582, 0.6581], ["O", 0.492, 0.9963, 0.6317], ["Hf", 0.2489, 0.6244, 0.9193], ["Si", 0.0473, 0.0926, 0.8944], ["Si", 0.1251, 0.8624, 0.9275], ["O", 0.1519, 0.3148, 0.6302], ["O", 0.4078, 0.9407, 0.8149], ["N", 0.5098, 0.0944, 0.7019], ["O", 0.793, 0.7695, 0.8276], ["O", 0.5078, 0.6769, 0.6808], ["N", 0.9817, 0.4884, 0.6346], ["N", 0.1223, 0.9456, 0.6753], ["O", 0.3121, 0.655, 0.7231], ["Si", 0.1095, 0.6343, 0.869], ["O", 0.0739, 0.9558, 0.9051], ["O", 0.1473, 0.8707, 0.9631], ["O", 0.6585, 0.3417, 0.633], ["N", 0.1879, 0.2344, 0.9144], ["O", 0.6113, 0.2031, 0.8181], ["O", 0.0682, 0.9912, 0.7288], ["Si", 0.5828, 0.4105, 0.9413], ["Hf", 0.4076, 0.1428, 0.7964], ["Hf", 0.8322, 0.0221, 0.9476], ["O", 0.7141, 0.3884, 0.7338], ["O", 0.3131, 0.1903, 0.9644], ["O", 0.198, 0.0004, 0.7909], ["Hf", 0.0054, 0.2707, 0.6622], ["O", 0.4975, 0.9839, 0.9644], ["Si", 0.6364, 0.5092, 0.8802], ["N", 0.2612, 0.8474, 0.9154], ["O", 0.7747, 0.0018, 0.818], ["O", 0.4258, 0.1607, 0.75], ["Si", 0.8894, 0.5897, 0.9449], ["Si", 0.0125, 0.5488, 0.7762], ["O", 0.377, 0.1833, 0.6298], ["Hf", 0.8033, 0.362, 0.836], ["Si", 0.4215, 0.0193, 0.7339], ["Si", 0.3867, 0.3931, 0.8362], ["O", 0.476, 0.9395, 0.7572], ["O", 0.4594, 0.4915, 0.7232], ["Hf", 0.6012, 0.0314, 0.842], ["Hf", 0.5292, 0.3492, 0.7163], ["O", 0.0637, 0.6394, 0.6921], ["N", 0.4008, 0.3126, 0.8077], ["Hf", 0.3327, 0.019, 0.6636], ["Si", 0.495, 0.8386, 0.9512], ["O", 0.0185, 0.6968, 0.7651], ["Hf", 0.8603, 0.489, 0.6694], ["Si", 0.1386, 0.4536, 0.8192], ["Si", 0.407, 0.6476, 0.8629], ["Si", 0.6869, 0.1243, 0.7015], ["Si", 0.8294, 0.3272, 0.7318], ["N", 0.8283, 0.3039, 0.6913], ["O", 0.7251, 0.4417, 0.8645], ["O", 0.6616, 0.8132, 0.6321], ["O", 0.8973, 0.0708, 0.9086], ["N", 0.3518, 0.5383, 0.8941], ["O", 0.8352, 0.6712, 0.9672], ["O", 0.2556, 0.8765, 0.728], ["N", 0.5066, 0.3989, 0.9073], ["O", 0.174, 0.3412, 0.9655], ["O", 0.4942, 0.8425, 0.9151], ["Hf", 0.3774, 0.7835, 0.789], ["O", 0.0076, 0.9837, 0.6289], ["O", 0.6863, 0.0012, 0.6812], ["O", 0.7453, 0.68, 0.8872], ["O", 0.3618, 0.6798, 0.6289], ["O", 0.8463, 0.1691, 0.6316], ["O", 0.8483, 0.8319, 0.6897], ["O", 0.1633, 0.4641, 0.6762], ["O", 0.4924, 0.0347, 0.8765], ["O", 0.6096, 0.3068, 0.965], ["O", 0.0422, 0.7343, 0.8597], ["O", 0.5108, 0.4829, 0.6319], ["Si", 0.1746, 0.2006, 0.9511], ["O", 0.2973, 0.2944, 0.8641], ["Si", 0.4601, 0.6421, 0.716], ["Si", 0.3939, 0.887, 0.8928], ["N", 0.1771, 0.842, 0.631], ["O", 0.7466, 0.479, 0.9276], ["O", 0.9807, 0.5256, 0.9626], ["O", 0.5955, 0.7817, 0.7307], ["N", 0.3412, 0.6834, 0.9612], ["Si", 0.2314, 0.7389, 0.7077], ["Hf", 0.1841, 0.6233, 0.6532], ["Hf", 0.7016, 0.6867, 0.6646], ["O", 0.0565, 0.505, 0.8445], ["O", 0.9808, 0.7101, 0.9216], ["O", 0.316, 0.5169, 0.8341], ["N", 0.3306, 0.8162, 0.6771], ["N", 0.5651, 0.7841, 0.7917], ["N", 0.6494, 0.8417, 0.9625], ["Si", 0.3374, 0.3699, 0.8966], ["O", 0.524, 0.4942, 0.9632], ["N", 0.1759, 0.5814, 0.7918], ["Si", 0.0103, 0.9788, 0.6964], ["O", 0.9775, 0.4416, 0.7473], ["Si", 0.5235, 0.3538, 0.6508], ["Si", 0.6719, 0.8173, 0.822], ["Si", 0.0359, 0.8589, 0.644], ["N", 0.6554, 0.479, 0.678], ["N", 0.5586, 0.799, 0.8503], ["O", 0.0611, 0.542, 0.8993], ["O", 0.5336, 0.5189, 0.8534]]}, "structure_after_r2scan": {"lattice_angstrom": [[9.228, 5.328, 0.0], [-9.228, 5.328, 0.0], [0.0, 0.0, 46.011]], "sites_fractional": [["Si", 0.9965, 0.4923, 0.5971], ["Si", 0.1738, 0.8322, 0.5942], ["Si", 0.0043, 0.9969, 0.594], ["Si", 0.1654, 0.3273, 0.5958], ["Si", 0.3409, 0.6651, 0.5935], ["Si", 0.3408, 0.1664, 0.5945], ["Si", 0.503, 0.4946, 0.5955], ["Si", 0.671, 0.8286, 0.5957], ["Si", 0.5017, 0.9991, 0.5956], ["Si", 0.6686, 0.3313, 0.5961], ["Si", 0.8426, 0.6683, 0.5976], ["Si", 0.838, 0.1644, 0.5968], ["C", 0.1689, 0.6609, 0.5824], ["C", 0.3383, 0.9996, 0.581], ["C", 0.1716, 0.1646, 0.5819], ["C", 0.3366, 0.4955, 0.5824], ["C", 0.5064, 0.8343, 0.5819], ["C", 0.5046, 0.3324, 0.5812], ["C", 0.671, 0.6628, 0.5831], ["C", 0.8355, 0.9969, 0.5824], ["C", 0.6698, 0.1655, 0.5833], ["C", 0.8344, 0.4986, 0.5831], ["C", 0.004, 0.83, 0.5809], ["C", 0.0009, 0.3308, 0.5818], ["Si", 0.1662, 0.6647, 0.5411], ["Si", 0.3342, 0.0001, 0.5405], ["Si", 0.1676, 0.1663, 0.5409], ["Si", 0.3336, 0.4986, 0.541], ["Si", 0.5016, 0.8342, 0.5407], ["Si", 0.5009, 0.3334, 0.5405], ["Si", 0.6679, 0.6659, 0.5413], ["Si", 0.8333, 0.9995, 0.5411], ["Si", 0.6672, 0.1667, 0.5414], ["Si", 0.8334, 0.5, 0.5415], ["Si", 0.0001, 0.8321, 0.5406], ["Si", 0.9999, 0.3331, 0.5411], ["C", 0.1667, 0.5, 0.5273], ["C", 0.3333, 0.8333, 0.5273], ["C", 0.1667, 1.0, 0.5273], ["C", 0.3333, 0.3333, 0.5273], ["C", 0.5, 0.6667, 0.5273], ["C", 0.5, 0.1667, 0.5273], ["C", 0.6667, 0.5, 0.5273], ["C", 0.8333, 0.8333, 0.5273], ["C", 0.6667, 1.0, 0.5273], ["C", 0.8333, 0.3333, 0.5273], ["C", 0.0, 0.6667, 0.5273], ["C", 0.0, 0.1667, 0.5273], ["Si", 0.1667, 0.5, 0.4862], ["Si", 0.3333, 0.8333, 0.4862], ["Si", 0.1667, 1.0, 0.4862], ["Si", 0.3333, 0.3333, 0.4862], ["Si", 0.5, 0.6667, 0.4862], ["Si", 0.5, 0.1667, 0.4862], ["Si", 0.6667, 0.5, 0.4862], ["Si", 0.8333, 0.8333, 0.4862], ["Si", 0.6667, 1.0, 0.4862], ["Si", 0.8333, 0.3333, 0.4862], ["Si", 0.0, 0.6667, 0.4862], ["Si", 0.0, 0.1667, 0.4862], ["C", 0.1667, 0.6667, 0.4725], ["C", 0.3333, 0.0, 0.4725], ["C", 0.1667, 0.1667, 0.4725], ["C", 0.3333, 0.5, 0.4725], ["C", 0.5, 0.8333, 0.4725], ["C", 0.5, 0.3333, 0.4725], ["C", 0.6667, 0.6667, 0.4725], ["C", 0.8333, 0.0, 0.4725], ["C", 0.6667, 0.1667, 0.4725], ["C", 0.8333, 0.5, 0.4725], ["C", 0.0, 0.8333, 0.4725], ["C", 0.0, 0.3333, 0.4725], ["Si", 0.1667, 0.6667, 0.4314], ["Si", 0.3333, 0.0, 0.4314], ["Si", 0.1667, 0.1667, 0.4314], ["Si", 0.3333, 0.5, 0.4314], ["Si", 0.5, 0.8333, 0.4314], ["Si", 0.5, 0.3333, 0.4314], ["Si", 0.6667, 0.6667, 0.4314], ["Si", 0.8333, 0.0, 0.4314], ["Si", 0.6667, 0.1667, 0.4314], ["Si", 0.8333, 0.5, 0.4314], ["Si", 0.0, 0.8333, 0.4314], ["Si", 0.0, 0.3333, 0.4314], ["C", 1.0, 0.5, 0.4179], ["C", 0.1667, 0.8333, 0.4179], ["C", 0.0, 0.0, 0.4179], ["C", 0.1667, 0.3333, 0.4179], ["C", 0.3333, 0.6667, 0.4179], ["C", 0.3333, 0.1667, 0.4179], ["C", 0.5, 0.5, 0.4179], ["C", 0.6667, 0.8333, 0.4179], ["C", 0.5, 1.0, 0.4179], ["C", 0.6667, 0.3333, 0.4179], ["C", 0.8333, 0.6667, 0.4179], ["C", 0.8333, 0.1667, 0.4179], ["Si", 1.0, 0.5, 0.3767], ["Si", 0.1667, 0.8333, 0.3767], ["Si", 0.0, 0.0, 0.3767], ["Si", 0.1667, 0.3333, 0.3767], ["Si", 0.3333, 0.6667, 0.3767], ["Si", 0.3333, 0.1667, 0.3767], ["Si", 0.5, 0.5, 0.3767], ["Si", 0.6667, 0.8333, 0.3767], ["Si", 0.5, 1.0, 0.3767], ["Si", 0.6667, 0.3333, 0.3767], ["Si", 0.8333, 0.6667, 0.3767], ["Si", 0.8333, 0.1667, 0.3767], ["C", 0.1667, 0.6667, 0.363], ["C", 0.3333, 0.0, 0.363], ["C", 0.1667, 0.1667, 0.363], ["C", 0.3333, 0.5, 0.363], ["C", 0.5, 0.8333, 0.363], ["C", 0.5, 0.3333, 0.363], ["C", 0.6667, 0.6667, 0.363], ["C", 0.8333, 0.0, 0.363], ["C", 0.6667, 0.1667, 0.363], ["C", 0.8333, 0.5, 0.363], ["C", 0.0, 0.8333, 0.363], ["C", 0.0, 0.3333, 0.363], ["H", 0.1667, 0.6667, 0.3398], ["H", 0.3333, 0.0, 0.3398], ["H", 0.1667, 0.1667, 0.3398], ["H", 0.3333, 0.5, 0.3398], ["H", 0.5, 0.8333, 0.3398], ["H", 0.5, 0.3333, 0.3398], ["H", 0.6667, 0.6667, 0.3398], ["H", 0.8333, 0.0, 0.3398], ["H", 0.6667, 0.1667, 0.3398], ["H", 0.8333, 0.5, 0.3398], ["H", 0.0, 0.8333, 0.3398], ["H", 0.0, 0.3333, 0.3398], ["Si", 0.9927, 0.5044, 0.9993], ["Si", 0.1614, 0.841, 0.998], ["Si", 0.0012, 0.0075, 0.0006], ["Si", 0.1661, 0.3384, 0.0011], ["Si", 0.3287, 0.6668, 0.9988], ["Si", 0.3293, 0.1717, 0.0005], ["Si", 0.5021, 0.4997, 0.9988], ["Si", 0.66, 0.8329, 0.0002], ["Si", 0.4963, 0.9981, 0.9997], ["Si", 0.6521, 0.3264, 0.0003], ["Si", 0.8302, 0.6688, 0.0021], ["Si", 0.83, 0.174, 0.0006], ["C", 0.1621, 0.6709, 0.0118], ["C", 0.3309, 0.0034, 0.0121], ["C", 0.1649, 0.1712, 0.0151], ["C", 0.3346, 0.5031, 0.0127], ["C", 0.4943, 0.8323, 0.0144], ["C", 0.4941, 0.3342, 0.0148], ["C", 0.6634, 0.6681, 0.0136], ["C", 0.8303, 0.0029, 0.0131], ["C", 0.6611, 0.1661, 0.0137], ["C", 0.8247, 0.4966, 0.0137], ["C", 0.9977, 0.8377, 0.0139], ["C", 0.999, 0.3401, 0.0131], ["Si", 0.166, 0.6678, 0.0538], ["Si", 0.3328, 0.0003, 0.0541], ["Si", 0.1666, 0.1674, 0.0553], ["Si", 0.3344, 0.5007, 0.0542], ["Si", 0.4988, 0.8328, 0.0548], ["Si", 0.4987, 0.3335, 0.0551], ["Si", 0.6654, 0.6666, 0.0547], ["Si", 0.8327, 0.0001, 0.0544], ["Si", 0.6654, 0.1662, 0.0547], ["Si", 0.8315, 0.4985, 0.0547], ["Si", 0.0001, 0.8344, 0.0547], ["Si", 1.0, 0.3349, 0.0545], ["C", 0.1667, 0.5, 0.0683], ["C", 0.3333, 0.8333, 0.0683], ["C", 0.1667, 1.0, 0.0683], ["C", 0.3333, 0.3333, 0.0683], ["C", 0.5, 0.6667, 0.0683], ["C", 0.5, 0.1667, 0.0683], ["C", 0.6667, 0.5, 0.0683], ["C", 0.8333, 0.8333, 0.0683], ["C", 0.6667, 1.0, 0.0683], ["C", 0.8333, 0.3333, 0.0683], ["C", 0.0, 0.6667, 0.0683], ["C", 0.0, 0.1667, 0.0683], ["Si", 0.1667, 0.5, 0.1094], ["Si", 0.3333, 0.8333, 0.1094], ["Si", 0.1667, 1.0, 0.1094], ["Si", 0.3333, 0.3333, 0.1094], ["Si", 0.5, 0.6667, 0.1094], ["Si", 0.5, 0.1667, 0.1094], ["Si", 0.6667, 0.5, 0.1094], ["Si", 0.8333, 0.8333, 0.1094], ["Si", 0.6667, 1.0, 0.1094], ["Si", 0.8333, 0.3333, 0.1094], ["Si", 0.0, 0.6667, 0.1094], ["Si", 0.0, 0.1667, 0.1094], ["C", 0.1667, 0.6667, 0.1232], ["C", 0.3333, 0.0, 0.1232], ["C", 0.1667, 0.1667, 0.1232], ["C", 0.3333, 0.5, 0.1232], ["C", 0.5, 0.8333, 0.1232], ["C", 0.5, 0.3333, 0.1232], ["C", 0.6667, 0.6667, 0.1232], ["C", 0.8333, 0.0, 0.1232], ["C", 0.6667, 0.1667, 0.1232], ["C", 0.8333, 0.5, 0.1232], ["C", 0.0, 0.8333, 0.1232], ["C", 0.0, 0.3333, 0.1232], ["Si", 0.1667, 0.6667, 0.1642], ["Si", 0.3333, 0.0, 0.1642], ["Si", 0.1667, 0.1667, 0.1642], ["Si", 0.3333, 0.5, 0.1642], ["Si", 0.5, 0.8333, 0.1642], ["Si", 0.5, 0.3333, 0.1642], ["Si", 0.6667, 0.6667, 0.1642], ["Si", 0.8333, 0.0, 0.1642], ["Si", 0.6667, 0.1667, 0.1642], ["Si", 0.8333, 0.5, 0.1642], ["Si", 0.0, 0.8333, 0.1642], ["Si", 0.0, 0.3333, 0.1642], ["C", 1.0, 0.5, 0.1777], ["C", 0.1667, 0.8333, 0.1777], ["C", 0.0, 0.0, 0.1777], ["C", 0.1667, 0.3333, 0.1777], ["C", 0.3333, 0.6667, 0.1777], ["C", 0.3333, 0.1667, 0.1777], ["C", 0.5, 0.5, 0.1777], ["C", 0.6667, 0.8333, 0.1777], ["C", 0.5, 1.0, 0.1777], ["C", 0.6667, 0.3333, 0.1777], ["C", 0.8333, 0.6667, 0.1777], ["C", 0.8333, 0.1667, 0.1777], ["Si", 1.0, 0.5, 0.2189], ["Si", 0.1667, 0.8333, 0.2189], ["Si", 0.0, 0.0, 0.2189], ["Si", 0.1667, 0.3333, 0.2189], ["Si", 0.3333, 0.6667, 0.2189], ["Si", 0.3333, 0.1667, 0.2189], ["Si", 0.5, 0.5, 0.2189], ["Si", 0.6667, 0.8333, 0.2189], ["Si", 0.5, 1.0, 0.2189], ["Si", 0.6667, 0.3333, 0.2189], ["Si", 0.8333, 0.6667, 0.2189], ["Si", 0.8333, 0.1667, 0.2189], ["C", 0.1667, 0.6667, 0.2326], ["C", 0.3333, 0.0, 0.2326], ["C", 0.1667, 0.1667, 0.2326], ["C", 0.3333, 0.5, 0.2326], ["C", 0.5, 0.8333, 0.2326], ["C", 0.5, 0.3333, 0.2326], ["C", 0.6667, 0.6667, 0.2326], ["C", 0.8333, 0.0, 0.2326], ["C", 0.6667, 0.1667, 0.2326], ["C", 0.8333, 0.5, 0.2326], ["C", 0.0, 0.8333, 0.2326], ["C", 0.0, 0.3333, 0.2326], ["H", 0.1667, 0.6667, 0.2559], ["H", 0.3333, 0.0, 0.2559], ["H", 0.1667, 0.1667, 0.2559], ["H", 0.3333, 0.5, 0.2559], ["H", 0.5, 0.8333, 0.2559], ["H", 0.5, 0.3333, 0.2559], ["H", 0.6667, 0.6667, 0.2559], ["H", 0.8333, 0.0, 0.2559], ["H", 0.6667, 0.1667, 0.2559], ["H", 0.8333, 0.5, 0.2559], ["H", 0.0, 0.8333, 0.2559], ["H", 0.0, 0.3333, 0.2559], ["N", 0.8674, 0.6924, 0.6364], ["O", 0.4197, 0.244, 0.6782], ["O", 0.8568, 0.8862, 0.7693], ["N", 0.7528, 0.131, 0.7366], ["O", 0.8295, 0.1818, 0.9653], ["O", 0.8803, 0.4455, 0.7983], ["Hf", 0.7018, 0.9225, 0.7599], ["N", 0.8061, 0.1709, 0.8537], ["N", 0.9889, 0.0272, 0.8591], ["N", 0.0171, 0.0404, 0.9633], ["Hf", 0.9107, 0.7959, 0.8634], ["N", 0.2995, 0.7091, 0.8714], ["Si", 0.9243, 0.1231, 0.8379], ["O", 0.0066, 0.114, 0.6875], ["N", 0.0461, 0.2589, 0.8173], ["Hf", 0.0344, 0.8728, 0.7656], ["Hf", 0.523, 0.8512, 0.6579], ["O", 0.4903, 0.9912, 0.632], ["Hf", 0.2514, 0.6098, 0.9196], ["Si", 0.0465, 0.077, 0.8941], ["Si", 0.1254, 0.8495, 0.9273], ["O", 0.1519, 0.3144, 0.6304], ["O", 0.4043, 0.9179, 0.8148], ["N", 0.5095, 0.0833, 0.7017], ["O", 0.7925, 0.7493, 0.8277], ["O", 0.5083, 0.6708, 0.681], ["N", 0.981, 0.4839, 0.635], ["N", 0.1221, 0.9391, 0.6752], ["O", 0.3143, 0.6482, 0.7239], ["Si", 0.1085, 0.6149, 0.8692], ["O", 0.072, 0.9403, 0.905], ["O", 0.1469, 0.8631, 0.963], ["O", 0.6586, 0.3367, 0.633], ["N", 0.186, 0.2195, 0.9143], ["O", 0.6094, 0.1841, 0.8181], ["O", 0.0673, 0.9784, 0.7292], ["Si", 0.5809, 0.3999, 0.9418], ["Hf", 0.4076, 0.1266, 0.7964], ["Hf", 0.831, 0.0187, 0.9471], ["O", 0.7181, 0.3807, 0.7333], ["O", 0.3118, 0.1846, 0.9646], ["O", 0.1975, 0.9827, 0.7904], ["Hf", 0.0028, 0.2599, 0.6627], ["O", 0.4944, 0.9755, 0.9642], ["Si", 0.6366, 0.4883, 0.8805], ["N", 0.2605, 0.8341, 0.915], ["O", 0.7765, 0.9827, 0.8179], ["O", 0.4282, 0.1523, 0.7498], ["Si", 0.8877, 0.5799, 0.9453], ["Si", 0.0152, 0.5313, 0.7765], ["O", 0.378, 0.1818, 0.63], ["Hf", 0.8015, 0.3418, 0.8358], ["Si", 0.4242, 0.0104, 0.734], ["Si", 0.3859, 0.3739, 0.8365], ["O", 0.4781, 0.9312, 0.7575], ["O", 0.4615, 0.4842, 0.7235], ["Hf", 0.6004, 0.0104, 0.8413], ["Hf", 0.5311, 0.3412, 0.7169], ["O", 0.0636, 0.6298, 0.6929], ["N", 0.4001, 0.2946, 0.8077], ["Hf", 0.3328, 0.0125, 0.6636], ["Si", 0.4936, 0.8302, 0.9513], ["O", 0.0251, 0.6813, 0.7653], ["Hf", 0.8589, 0.4805, 0.6699], ["Si", 0.1396, 0.4355, 0.8196], ["Si", 0.4072, 0.6303, 0.8631], ["Si", 0.6865, 0.1135, 0.7015], ["Si", 0.8313, 0.3156, 0.7316], ["N", 0.8292, 0.2937, 0.6911], ["O", 0.7264, 0.4203, 0.8654], ["O", 0.6598, 0.8076, 0.6319], ["O", 0.8974, 0.0583, 0.9082], ["N", 0.3521, 0.5214, 0.8942], ["O", 0.8345, 0.6638, 0.9671], ["O", 0.2564, 0.8689, 0.7284], ["N", 0.505, 0.3807, 0.9077], ["O", 0.174, 0.3347, 0.9652], ["O", 0.4904, 0.8259, 0.9151], ["Hf", 0.3764, 0.7668, 0.7879], ["O", 0.007, 0.9807, 0.6291], ["O", 0.6868, 0.9917, 0.6809], ["O", 0.7451, 0.6601, 0.8872], ["O", 0.3591, 0.674, 0.6292], ["O", 0.8455, 0.1639, 0.6317], ["O", 0.8483, 0.8223, 0.6898], ["O", 0.1593, 0.4525, 0.6772], ["O", 0.4937, 0.016, 0.8758], ["O", 0.607, 0.2976, 0.9657], ["O", 0.0404, 0.7138, 0.8597], ["O", 0.513, 0.4798, 0.6322], ["Si", 0.1722, 0.1916, 0.951], ["O", 0.2959, 0.2745, 0.8643], ["Si", 0.4624, 0.6349, 0.7162], ["Si", 0.3914, 0.8704, 0.8924], ["N", 0.1771, 0.8388, 0.6311], ["O", 0.7449, 0.4684, 0.9282], ["O", 0.9784, 0.5172, 0.9633], ["O", 0.5977, 0.7736, 0.7309], ["N", 0.3405, 0.6756, 0.9616], ["Si", 0.2318, 0.7308, 0.7082], ["Hf", 0.1828, 0.6112, 0.6539], ["Hf", 0.7012, 0.6801, 0.6644], ["O", 0.0566, 0.4845, 0.8451], ["O", 0.9814, 0.6967, 0.9217], ["O", 0.3164, 0.4978, 0.8345], ["N", 0.33, 0.8066, 0.6775], ["N", 0.5651, 0.7708, 0.7917], ["N", 0.65, 0.8393, 0.9628], ["Si", 0.3368, 0.3529, 0.8965], ["O", 0.524, 0.4872, 0.9632], ["N", 0.1769, 0.5628, 0.7924], ["Si", 0.0104, 0.9696, 0.6968], ["O", 0.9805, 0.4268, 0.7472], ["Si", 0.5236, 0.3481, 0.6508], ["Si", 0.6719, 0.7981, 0.8219], ["Si", 0.0354, 0.8546, 0.6439], ["N", 0.6561, 0.4723, 0.6781], ["N", 0.5596, 0.7795, 0.8503], ["O", 0.0627, 0.5265, 0.9], ["O", 0.534, 0.496, 0.8536]]}, "definitions": "The barrier for holes is the channel's valence edge less the insulator's, and that for electrons is the insulator's conduction edge less the channel's. By our own rule, the glass's valence edge passes over one filled level for every 20 anions, which in oxides usually puts it 0.2 to 0.7 eV under the highest, and with nitrogen can put it further. Its conduction edge passes over up to as many empty levels that are spread over fewer than ten atoms.", "run_times": ["r²SCAN and HSE06 on the channel's crystal (8 atoms): 8 s on 16 vCPUs (Intel Xeon).", "melt, quench and vibrations of the glass with PET-MAD, 6 runs (115 atoms): 2,382 to 3,202 s each on 4 vCPUs (AMD EPYC).", "r²SCAN relaxation of the glass in the DFT code, 6 runs (115 atoms): 391 to 958 s each on 16 vCPUs (Intel Xeon).", "levels of the glass in the DFT code, once with HSE06 and twice with dielectric-dependent PBE0, 6 runs (115 atoms): 568 to 1,178 s each on 16 vCPUs (Intel Xeon).", "melt and quench of the insulator on the channel with PET-MAD, 10 runs (288 atoms): 1,034 to 2,048 s each on 16 vCPUs (AMD EPYC, Intel Xeon).", "r²SCAN relaxation of the stack in the DFT code, 10 runs (384 atoms): 244 to 732 s each on 16 vCPUs (Intel Xeon)."]}